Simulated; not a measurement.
{"formula": "LaRuPdGe2", "space_group": "I-4m2", "property": "relaxed structure and formation energy", "method": {"name": "r²SCAN", "program": "dft", "known_error": "On alloys and other crystals with few anions or none in our tests, it missed measured formation enthalpies by 0.05 eV per atom and volumes by 1.5% on average. Its competing phases and elements may have used any of our builds. Put on one zero, their energies agreed within 0.13 meV per atom in nine of ten, but about one magnetic run in fifty ended in another state."}, "notes": ["A learned potential took the relaxation's first steps, and DFT finished it. No distortion of lower symmetry was looked for, except any that an order of spins or orbitals brings, so the crystal may be unstable against one.", "The hull is built from a list of measured and predicted phases of these elements, in the same method. Most of those were relaxed by a learned potential and then loosely by DFT, which in a few left the potential's cell as it was.", "In our tests the cohesive energies of 22 transition metals missed by 0.4 eV per atom on average, and a compound carries its elements' errors in proportion.", "The states at the Fermi level are averaged over about 0.1 eV.", "Our list of phases has no other structure of this formula, so none was compared."], "values": {"formation_energy_eV_per_atom": -0.769, "energy_above_hull_meV_per_atom": 43, "cohesive_energy_eV_per_atom": 5.19, "band_gap_eV": 0.0, "states_at_fermi_level_per_eV_per_atom": 0.48, "unenhanced_sommerfeld_coefficient_mJ_per_K2_per_mol_of_atoms": 1.12, "density_g_per_cm3": 8.6, "volume_Å3_per_atom": 18.98, "magnetic_order": "none", "dimensions_of_bonding": 3, "is_polar": false, "nearest_neighbours_Å": {"Pd–Ge": 2.48, "Ru–Ge": 2.48, "La–Ge": 3.27}, "neighbours": {"La": "8 Ge at 3.27 Å, 4 Ru at 3.41 Å and 4 Pd at 3.41 Å", "Ru": "4 Ge at 2.48 Å, 4 Pd at 2.97 Å and 4 La at 3.41 Å", "Pd": "4 Ge at 2.48 Å, 4 Ru at 2.97 Å and 4 La at 3.41 Å", "Ge": "2 Ru at 2.48 Å, 2 Pd at 2.48 Å, 1 Ge at 2.73 Å and 4 La at 3.27 Å"}, "lowest_mixture_of_other_formulas": [{"formula": "LaPd2Ge2", "space_group": "I4/mmm", "share_of_atoms": 0.5, "formation_energy_eV_per_atom": -0.886, "structure_is_from": "the Materials Project"}, {"formula": "LaRu2Ge2", "space_group": "I4/mmm", "share_of_atoms": 0.5, "formation_energy_eV_per_atom": -0.738, "structure_is_from": "the Materials Project"}], "energy_above_that_mixture_meV_per_atom": 43}, "structure": {"cell": {"a": 4.201, "c": 10.751}, "sites": [["La", "2a", 0, 0, 0], ["Ru", "2c", 0, 0.5, 0.25], ["Pd", "2d", 0, 0.5, 0.75], ["Ge", "4e", 0, 0, 0.3732]], "relaxed_in": "r²SCAN", "before_relaxation": {"source": "a calculated one from the Alexandria database", "space_group": "I-4m2", "cell": {"a": 4.231, "c": 10.745}, "sites": [["La", "2a", 0, 0, 0], ["Ru", "2c", 0, 0.5, 0.25], ["Pd", "2d", 0, 0.5, 0.75], ["Ge", "4e", 0, 0, 0.3745]]}}, "notes_on_the_results": {"notes": ["The formation energy is relative to double hcp La, hcp Ru, fcc Pd (ferromagnetic in r²SCAN, unlike the real metal; the moments lower that metal by about 10 meV per Pd atom) and diamond Ge.", "No lower state came from starting with parallel or opposed spins."]}, "run_times": {"relaxation_and_ground_state": ["The learned potential PET-MAD, first guess at the structure, which DFT may not use (5 atoms): 12 s on 4 vCPUs (AMD EPYC).", "r²SCAN single point, 10 runs: from 8 s (5 atoms, 400 k-points, light settings) to 37 s (10 atoms, 200 k-points, spin-polarised, light settings) on 4 vCPUs (AMD EPYC), summing to 2.5 min.", "r²SCAN single point (10 atoms, 288 k-points, spin-polarised, light settings): 21 s on 16 vCPUs (AMD EPYC).", "r²SCAN relaxation (5 atoms, 400 k-points, 5 steps): 13 s on 4 vCPUs (AMD EPYC).", "r²SCAN single point with band energies (5 atoms, 512 k-points, bands at 187 k-points): 19 s on 4 vCPUs (AMD EPYC).", "Together these used 18 vCPU-minutes."]}}